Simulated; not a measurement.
{"formula": "Ag7NbS6", "space_group": "P1", "property": "refractive index and optical absorption", "method": {"name": "r²SCAN by independent particles, moved to HSE06's gap, without excitons, local fields, phonons or spin–orbit coupling", "program": "dft", "known_error": "In our tests on 54 crystals with direct gaps over 1.2 eV, it missed the refractive index measured below the gap by 3% on average, while Abbe numbers were about a quarter too high, and absorption near the edge was often only half the measured."}, "notes": ["The onsets share the error of HSE06's gap. In our tests on nine compounds of Cu with an early transition metal, HSE06 was usually too wide, by 0.3 eV on average, and in two such oxides of Ag it was within 0.25.", "The remaining notes are on the crystal's structure and ground state.", "r²SCAN puts Cu's and Ag's filled d levels too high, so such a compound's gap is typically 0.6 to 1.1 eV too narrow, and can close."], "caution": "Some of these results are doubtful; see the notes after them.", "structure": {"cell": {"a": 7.506, "b": 7.463, "c": 7.689, "alpha": 92.14, "beta": 120.69, "gamma": 119.15}, "sites": [["Ag", "1a", 0, 0, 0], ["Ag", "1a", 0.0956, 0.7987, 0.3545], ["Ag", "1a", 0.3599, 0.872, 0.1706], ["Ag", "1a", 0.4485, 0.008, 0.8245], ["Ag", "1a", 0.5487, 0.3218, 0.4184], ["Ag", "1a", 1.0346, 0.0514, 0.6102], ["Ag", "1a", 1.0335, 0.4247, 0.7789], ["Nb", "1a", 1.0338, 0.3033, 0.3115], ["S", "1a", 0.3241, 0.4557, 0.6839], ["S", "1a", 0.271, 0.4346, 0.1799], ["S", "1a", 0.5843, 0.0396, 0.5766], ["S", "1a", 0.749, 0.3916, 0.1817], ["S", "1a", 0.7698, 0.9152, 0.1782], ["S", "1a", 1.023, 0.7718, 0.7783]], "relaxed_in": "r²SCAN", "starting_structure": "a calculated one from the Materials Project"}, "values": {"refractive_index_at_long_wavelengths": 2.79, "electronic_permittivity": 7.79, "refractive_index_at_589_nm": 3.3, "refractive_index_at_589_nm_by_polarisation": {"at 59° from b": 3.21, "at 42° from b": 3.29, "at 15° from a": 3.39}, "birefringence_at_long_wavelengths": 0.086, "birefringence_at_589_nm": 0.172, "abbe_number": null, "onset_of_direct_absorption_at_1_per_μm_eV": 2.0, "onset_above_band_gap_eV": 0.26, "onset_of_direct_absorption_at_10_per_μm_eV": 2.43, "direct_absorption_at_589_nm_per_μm": 1.8, "efficiency_of_an_ideal_solar_cell_0.5_μm_thick_by_direct_absorption_percent": 19.0}, "ground_state": {"method": "r²SCAN", "program": "dft", "energy_above_hull_meV_per_atom": 33, "magnetic_order": "none"}, "notes_on_the_results": {"notes": ["Every transition is moved up by 0.60 eV, which makes the least direct gap 1.94 eV, as in HSE06. The band gap in HSE06 is 1.74 eV, and without phonons nothing is absorbed between the two.", "The transition across r²SCAN's least direct gap, at Γ, is weak: its Kane energy 2|p|²/m is 0.85 eV, as a mean over polarisations. The first transition at that point whose mean Kane energy is 1 eV or more lies 0.39 eV higher.", "Some polarisation reaches 1 per μm at 1.94 eV, and at 2.23 eV all of them do, a spread of 0.28 eV. The first polarisation lies nearly perpendicular to the bc plane and the last at 7° from c, 79° apart.", "Up to 9 eV, the mean ε₂, smoothed by 0.1 eV, has a peak of 8.9 at 3.8 eV.", "Light of 589 nm lies above the direct gap, so the index there is the real part of a complex one, which we haven't tested and which can change fast with the wavelength. The mean index rises by 0.3697 from 656 to 486 nm, for an Abbe number of 6.2, which doesn't count, since the crystal absorbs at or near those wavelengths.", "Sunlight (AM1.5G) offers 21.3 mA/cm² above the band gap of 1.74 eV, of which a film 500 nm thick on a mirror, with no reflection at its front, absorbs 14.4 by direct transitions. With only the radiative loss of a perfect absorber with that gap, a film's efficiency would be 19.0%.", "The remaining notes are on the crystal's structure and ground state.", "The crystal's relaxation moved far from the starting structure."]}, "run_times": {"this_property": ["HSE06 single point with band energies (14 atoms, 60 k-points, bands at 9 k-points): 61 s on 32 vCPUs (Intel Xeon).", "r²SCAN single point with independent-particle optics (14 atoms, 4×4×4 k-mesh, 153 bands, k·p interpolation between the k-points): 2.7 min on 4 vCPUs (Intel Xeon).", "r²SCAN single point with independent-particle optics (14 atoms, 4×4×4 k-mesh, 1 k-point for the optics, 26 empty bands): 85 s on 4 vCPUs (Intel Xeon).", "Together these used 49 vCPU-minutes."]}}